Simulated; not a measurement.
{"formula": "SrCa3Mn3TiO12", "space_group": "Amm2", "property": "band gap and magnetic moments under pressure", "method": {"name": "r²SCAN+U (U = 1.7 eV on Mn and 1.4 eV on Ti), from cells of slightly less and more volume with the shape and atoms relaxed, at 0 K", "program": "dft", "known_error": "In our tests of r²SCAN on nine mostly stiff crystals without moments, the gap's dE/d ln V was on average 1.0 eV from the measured one and its dE/dP 7 meV per GPa, though a soft crystal's error per GPa can be many times that, and those tests say nothing of a magnet's slopes."}, "notes": ["The remaining notes are on the crystal's structure and ground state.", "In our tests on oxides, the gap in r²SCAN with a U missed measured ones by 0.5 eV on average, and was about as often too wide as too narrow.", "r²SCAN+U can choose the wrong magnetic order, or give one to a crystal that really has none."], "caution": "Some of these results are doubtful; see the notes after them.", "values": {"gap_slope_with_pressure_meV_per_GPa": 24.9, "gap_slope_with_log_volume_eV": -4.83, "least_direct_gap_slope_with_log_volume_eV": null, "log_moment_slope_with_log_volume": 0.4, "hydrostatic_bulk_modulus_GPa": 194}, "structure": {"cell": {"a": 3.781, "b": 10.675, "c": 10.683}, "sites": [["Sr", "2a", 0, 0, 0.0005], ["Ca", "2a", 0, 0, 0.4938], ["Ca", "4d", 0, 0.2461, 0.2489], ["Mn", "2b", 0.5, 0, 0.2501], ["Mn", "4e", 0.5, 0.2485, 0.4983], ["Ti", "2b", 0.5, 0, 0.7458], ["O", "2a", 0, 0, 0.2528], ["O", "2a", 0, 0, 0.7471], ["O", "4d", 0, 0.2462, 0.4987], ["O", "4e", 0.5, 0.1236, 0.3744], ["O", "4e", 0.5, 0.1265, 0.6204], ["O", "4e", 0.5, 0.1278, 0.1275], ["O", "4e", 0.5, 0.1298, 0.8741]], "relaxed_in": "r²SCAN+U (U = 1.7 eV on Mn and 1.4 eV on Ti)", "starting_structure": "a calculated one from the Materials Project"}, "ground_state": {"method": "r²SCAN+U", "program": "dft", "energy_above_hull_meV_per_atom": 55, "band_gap_eV": 0.84, "magnetic_order": "antiferromagnetic"}, "notes_on_the_results": {"notes": ["With 2% less and more volume (steps of 0.02 in ln V), and the shape and atoms relaxed, in the same magnetic order, the pressure changes by +4.06 and −3.71 GPa, which is a bulk modulus of 194 GPa. Each 1% of volume changes a by 0.33%, b by 0.33% and c by 0.33%.", "The r²SCAN+U gap changes by +99 meV when squeezed and by −94 meV when stretched, so dE/d ln V is −4.83 eV and dE/dP is 24.9 meV per GPa.", "The least direct gap is given no slope, since the cell folds the bands of a smaller one.", "The integral of the spin density's size, which is 0.47 μB per atom, changes by −0.78% when squeezed and by +0.83% when stretched, so d ln m/d ln V is 0.40.", "A small strain leads to a lower energy, so the structure may be unstable, and these results are for it with its symmetry kept."]}, "run_times": {"this_property": ["r²SCAN+U relaxation in a fixed cell, 6 runs (40 atoms, 96 k-points, spin-polarised): from 54 s (2 steps) to 1.8 min (6 steps) on 16 vCPUs (AMD EPYC), summing to 7.8 min.", "r²SCAN+U single point with band energies, 3 runs (40 atoms, 96 k-points, bands at 24 k-points, spin-polarised): 53 to 77 s each on 16 vCPUs (AMD EPYC), summing to 3.2 min.", "Together these used 3.0 vCPU-hours."]}}